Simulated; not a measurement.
{"formula": "Ca12Bi4N3Se", "space_group": "Im-3m", "property": "Bader charges", "method": {"name": "r²SCAN+rVV10, with Bader's analysis of the density", "program": "our DFT code", "known_error": "In our tests on over 100 crystals, our DFT code's and VASP's mean charges of an element differed by 0.01 e in the median, and by about 0.3 e at most, in perchlorates, where our DFT code's match a calculation with all the electrons."}, "notes": ["A Bader charge is not an oxidation state: in a salt it's usually smaller, and in an alloy it also counts how the atoms share the space.", "Our own script averages the atoms' charges, and gives any maximum of the density on a bond between two like atoms of a non-metal or metalloid to those atoms.", "Electrons between the atoms, as in an electride, count as an atom's unless the density has a maximum there.", "The values leave out spin–orbit coupling."], "structure": {"cell": {"a": 10.016}, "sites": [["Ca", "12d", 0.25, 0, 0.5], ["Ca", "12e", 0.2728, 0, 0], ["Bi", "8c", 0.25, 0.25, 0.25], ["N", "6b", 0, 0.5, 0.5], ["Se", "2a", 0, 0, 0]], "relaxed_in": "r²SCAN+rVV10", "starting_structure": "a calculated one from the Alexandria database"}, "values": {"mean_charges_e": {"Ca": 1.36, "Bi": -2.14, "N": -2.07, "Se": -1.57}, "mean_basin_volumes_Å3": {"Ca": 15.0, "Bi": 57.3, "N": 20.4, "Se": 32.4}}, "ground_state": {"method": "r²SCAN+rVV10", "program": "our DFT code", "energy_above_hull_meV_per_atom": 63, "magnetic_order": "none"}, "notes_on_the_results": {"notes": ["The remaining notes are on the crystal's structure and ground state.", "The ground state's Fermi level lies about 0.6 eV above a gap of about 1.0 eV, with 1 electron between them for every 20 atoms."]}, "run_times": {"this_property": ["Our DFT code, r²SCAN+rVV10 single point with Bader charges (20 atoms, 6×6×6 k-mesh): 15 s on 16 vCPUs (Intel Xeon)."]}}